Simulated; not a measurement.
{"material": "amorphous N₅₀Si₅₀ at 3.029 g/cm³", "nominal_atomic_percent": {"N": 50.0, "Si": 50.0}, "how_its_cells_were_made": "Learned potentials (NEPs) cooled 6 melts of about 100 atoms (starting temperature 3900 to 4400 K) at 7.4 to 490 K/ps, at the stated density. Of several coolings of each, the amorphous one of lowest energy was annealed by the learned potential PET-MAD. The amorphous ones were 5 from NEP89 and 1 from the NEP fitted to PBEsol. VASP, in r²SCAN+rVV10 without spin, then relaxed each glass's atoms at 0 K. Springs hindered gas molecules from forming while it was hot. The density is an input. So fast a quench leaves far more dangling bonds than a real film has, and the composition may really crystallise or unmix.", "cell": "Number 3 of 6. One cell's values scatter about the glass's.", "atoms_in_the_cell": {"N": 50, "Si": 50}, "structure": {"method": "A learned potential's quench, last relaxed in r²SCAN+rVV10 by our DFT code.", "cubic_cell_side_angstrom": 10.488, "positions_angstrom": {"N": [[2.02, 2.06, 7.14], [2.18, 10.04, 5.48], [4.57, 3.53, 7.36], [5.85, 8.69, 2.27], [10.11, 0.89, 6.28], [3.52, 1.55, 3.7], [5.7, 1.09, 8.57], [5.56, 4.45, 9.66], [8.37, 4.01, 5.09], [7.21, 2.12, 6.73], [1.88, 2.91, 1.78], [3.22, 9.62, 2.85], [5.37, 6.44, 7.54], [7.64, 3.19, 2.12], [3.13, 7.43, 8.38], [1.88, 4.91, 7.73], [4.95, 6.87, 10.41], [3.53, 4.23, 3.89], [9.81, 1.91, 1.28], [0.23, 4.04, 10.2], [5.42, 9.06, 8.69], [4.47, 0.98, 6.23], [5.88, 2.71, 4.55], [4.2, 0.32, 0.35], [3.26, 6.16, 5.79], [4.67, 3.03, 1.49], [0.85, 0.88, 3.48], [2.97, 5.2, 0.57], [1.15, 7.68, 6.71], [7.45, 9.7, 6.68], [2.94, 3.13, 9.63], [0.73, 4.78, 5.33], [3.01, 10.23, 8.35], [5.1, 8.17, 4.99], [7.3, 4.61, 7.49], [7.71, 0.03, 9.53], [7.93, 0.06, 1.8], [0.71, 9.0, 9.15], [3.56, 7.06, 2.6], [8.31, 6.72, 6.17], [2.87, 8.43, 0.25], [9.85, 8.95, 5.1], [1.44, 0.2, 0.88], [9.91, 3.3, 7.47], [5.93, 5.46, 5.16], [8.58, 1.49, 4.05], [0.07, 1.31, 9.2], [8.13, 2.75, 9.46], [6.08, 0.04, 4.19], [7.93, 8.13, 0.23]], "Si": [[9.93, 5.4, 0.57], [1.82, 3.9, 0.29], [2.86, 3.43, 7.92], [6.93, 1.55, 9.85], [1.13, 8.54, 5.2], [2.93, 9.87, 1.16], [0.88, 1.49, 1.86], [10.39, 8.36, 7.79], [6.36, 10.31, 2.5], [2.37, 8.75, 9.11], [8.44, 1.65, 2.32], [3.52, 6.87, 0.85], [6.18, 4.12, 2.02], [4.9, 6.66, 5.85], [7.49, 5.26, 5.88], [6.62, 9.14, 5.15], [0.26, 4.78, 7.07], [5.48, 2.06, 7.11], [10.03, 3.88, 4.43], [3.29, 2.97, 2.75], [8.56, 9.72, 0.34], [4.47, 10.45, 9.18], [2.36, 6.53, 7.19], [0.33, 1.82, 7.56], [4.45, 8.37, 3.27], [4.81, 7.45, 8.81], [5.27, 4.3, 4.1], [7.01, 7.51, 1.62], [2.87, 0.52, 6.79], [1.81, 7.03, 3.25], [9.28, 9.87, 6.48], [6.76, 9.98, 8.22], [5.33, 1.38, 1.1], [8.19, 3.18, 7.77], [0.19, 7.4, 1.62], [9.77, 2.57, 10.12], [5.66, 4.78, 8.0], [8.22, 6.57, 9.9], [6.26, 5.74, 0.33], [10.22, 1.57, 4.66], [2.29, 5.3, 4.61], [8.99, 4.45, 2.39], [0.21, 10.31, 10.17], [9.13, 6.49, 7.73], [4.16, 4.0, 10.47], [8.8, 6.72, 2.87], [8.55, 7.82, 4.81], [4.95, 1.27, 4.61], [7.53, 2.5, 5.04], [2.4, 0.24, 3.91]]}}, "density": {"method": "It's an input.", "g_per_cm3": 3.03}, "pressure": {"method": "The static pressure at that density, in r²SCAN+rVV10 by our DFT code.", "known_error": "It was within 1.5 GPa of VASP's in 19 films. It depends on the quench, and isn't a prediction of a deposited film's stress.", "gpa": 0.6}, "thermal_conductivity": {"method": "Calculated by the harmonic theory of Allen and Feldman, in r²SCAN+rVV10 without spin, by our plane-wave PAW DFT code. That relaxed the cell's atoms again at its volume, to 0.003 eV/Å, and found its force constants by perturbation theory, at 500 eV and the k-point (¼, ¼, ¼). They were interpolated to 4×4×4 wavevectors, with the long-ranged forces of the Born charges. A mode's diffusivity sums its couplings to the others by the heat flux, and we gave that sum's delta function a Gaussian's standard deviation of 1.7 meV, which is four spacings of the lower half of the modes. The modes have Bose–Einstein statistics, and the structure is frozen at every temperature. Anharmonicity, the long free paths of sound waves, any electrons' heat and a film's interfaces are left out.", "known_error": "It failed its check, and can read far too low. For 17 films of silicon nitride, silicon and carbon at room temperature, it gave a median 0.7 of the measured value, and 0.4 to 1.0 for eight in ten. It told them apart no better than one constant does. Hydrogenated silicon came out at a third of the measured value, and a bulk diamond-like carbon at under a tenth. Three carbon films read 0.8 to 1.5 at room temperature, and 0.4 to 0.9 at 100 K.", "cautions": ["Some of these results are doubtful; see the notes after them."], "at_300_k_w_per_m_k": 1.44, "along_x_y_and_z_at_300_k_w_per_m_k": [1.5, 1.38, 1.42], "by_temperature_w_per_m_k": {"100 K": 0.552, "150 K": 0.882, "200 K": 1.13, "250 K": 1.31, "300 K": 1.44, "400 K": 1.61, "500 K": 1.71, "600 K": 1.77}, "notes_on_the_results": {"cautions": ["In this cell, halving or doubling the Gaussian changes the value at 300 K by 12%.", "In this cell, halving or doubling the Gaussian changes the value at 100 K by 27%."]}}, "dielectric_response": {"method": "Perturbation theory in r²SCAN+rVV10 by our DFT code, on a shifted 2×2×2 mesh, with the ions' part from the harmonic modes at Γ. One soft mode can dominate that part in a cell.", "known_error": "These weren't checked against measurements, and defect levels in a quenched cell's gap can inflate them. In 16 cells the electronic constant was a median 7% above that of a method in VASP, and the static one 11%.", "electronic_dielectric_constant": 5.68, "static_dielectric_constant": 9.91, "mean_born_charges_e": {"N": -2.75, "Si": 2.75}}, "run_times": ["r²SCAN+rVV10 relaxation, perturbation theory with a field and Allen–Feldman sums in our DFT code (100 atoms): 539 s on 16 vCPUs (AMD EPYC)."]}